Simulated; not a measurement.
{"formula": "Ti2MoNi", "space_group": "P4/mmm", "property": "relaxed structure and formation energy", "method": {"name": "r²SCAN", "program": "dft", "known_error": "On alloys and other crystals with few anions or none in our tests, it missed measured formation enthalpies by 0.05 eV per atom and volumes by 1.5% on average. Its competing phases and elements may have used any of our builds. Put on one zero, their energies agreed within 0.13 meV per atom in nine of ten, but about one magnetic run in fifty ended in another state."}, "notes": ["A learned potential took the relaxation's first steps, and DFT finished it. No distortion of lower symmetry was looked for, except any that an order of spins or orbitals brings, so the crystal may be unstable against one.", "The hull is built from a list of measured and predicted phases of these elements, in the same method. Most of those were relaxed by a learned potential and then loosely by DFT, which in a few left the potential's cell as it was.", "In our tests the cohesive energies of 22 transition metals missed by 0.4 eV per atom on average, and a compound carries its elements' errors in proportion.", "The states at the Fermi level are averaged over about 0.1 eV.", "The formation energy is relative to ω-Ti (lower in r²SCAN than its usual form), bcc Mo and ferromagnetic fcc Ni."], "structure": {"cell": {"a": 3.111, "c": 6.025}, "sites": [["Ti", "2g", 0, 0, 0.2521], ["Mo", "1c", 0.5, 0.5, 0], ["Ni", "1d", 0.5, 0.5, 0.5]], "relaxed_in": "r²SCAN", "before_relaxation": {"source": "a calculated one from the Open Quantum Materials Database", "space_group": "P4/mmm", "cell": {"a": 3.119, "c": 6.028}, "sites": [["Ti", "2g", 0, 0, 0.2507], ["Mo", "1c", 0.5, 0.5, 0], ["Ni", "1d", 0.5, 0.5, 0.5]]}}, "values": {"formation_energy_eV_per_atom": -0.257, "energy_above_hull_meV_per_atom": 21, "cohesive_energy_eV_per_atom": 5.17, "band_gap_eV": 0.0, "states_at_fermi_level_per_eV_per_atom": 0.87, "unenhanced_sommerfeld_coefficient_mJ_per_K2_per_mol_of_atoms": 2.05, "density_g_per_cm3": 7.13, "volume_Å3_per_atom": 14.58, "magnetic_order": "none", "dimensions_of_bonding": 3, "is_polar": false, "nearest_neighbours_Å": {"Ti–Ni": 2.66, "Ti–Mo": 2.67}, "neighbours": {"Ti": "4 Ni at 2.66 Å, 4 Mo at 2.67 Å and 6 Ti (1 at 2.99, 1 at 3.04 and 4 at 3.11 Å)", "Mo": "8 Ti at 2.67 Å, 2 Ni at 3.01 Å and 4 Mo at 3.11 Å", "Ni": "8 Ti at 2.66 Å, 2 Mo at 3.01 Å and 4 Ni at 3.11 Å"}, "lowest_mixture_of_other_formulas": [{"formula": "Ti2Mo2Ni", "space_group": "I4/mmm", "share_of_atoms": 0.625, "formation_energy_eV_per_atom": -0.261, "structure_is_by_analogy": true}, {"formula": "Ti2Ni", "space_group": "Fd-3m", "share_of_atoms": 0.375, "formation_energy_eV_per_atom": -0.28, "structure_is_from": "the Materials Project"}], "energy_above_that_mixture_meV_per_atom": 11}, "notes_on_the_results": {"notes": ["The crystal lies 21 meV per atom above another structure of this formula, one from the Materials Project in space group Fm-3m. That structure has a formation energy of −0.278 eV per atom and 14.4 Å³ per atom, and is listed with 4 atoms in its primitive cell. On its own mesh of k-points, that structure's gap is zero in r²SCAN.", "No lower state came from starting with parallel or opposed spins."]}, "run_times": {"relaxation_and_ground_state": ["The learned potential PET-OMat, first guess at the structure, which DFT may not use (4 atoms): 9 s on 4 vCPUs (AMD EPYC).", "r²SCAN single point, 15 runs: from 4 s (4 atoms, 512 k-points, light settings) to 16 s (8 atoms, 256 k-points, spin-polarised, light settings) on 4 vCPUs (AMD EPYC), summing to 2.2 min.", "r²SCAN relaxation (4 atoms, 648 k-points, 5 steps): 10 s on 4 vCPUs (AMD EPYC).", "r²SCAN relaxation (4 atoms, 3,584 k-points, 5 steps): 10 s on 16 vCPUs (AMD EPYC).", "r²SCAN single point with band energies (4 atoms, 810 k-points, bands at 325 k-points): 8 s on 4 vCPUs (AMD EPYC).", "Together these used 13 vCPU-minutes."]}}